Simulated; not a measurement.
{"formula": "La2CoPtO6", "space_group": "R-3", "property": "magnetic ground state among collinear orders", "method": {"name": "r²SCAN+U (U = 2.3 eV on Co)", "program": "dft", "known_error": "On oxides and halides with a U in our tests, it told rightly whether a magnet has a net moment or is an antiferromagnet in 158 of 184, missed measured ordered moments by 0.3 μB on average, and gave an order to 10 of 11 that really have none. Its competing phases and elements may have used any of our builds. Put on one zero, their energies agreed within 0.13 meV per atom in nine of ten, but about one magnetic run in fifty ended in another state."}, "notes": ["The moments are spins alone, and a site's is that within a sphere whose radius is about 0.4 of its atom's shortest bond.", "The values with spin–orbit coupling rest on a further run, with no atom moved and the spins started along c. All the others leave it out.", "In our tests on oxides, the gap in r²SCAN with a U missed measured ones by 0.5 eV on average, and was about as often too wide as too narrow."], "caution": "Some of these results are doubtful; see the notes after them.", "values": {"magnetic_order": "antiferromagnetic", "kind_of_order_is_decided_in_this_method": true, "net_moment_μB_per_formula_unit": 0.0, "site_moments_μB": {"Co": [2.55, -2.55]}, "with_spin_orbit": {"sizes_of_spin_moments_μB": {"Co": 2.55}}, "without_it_on_the_same_k_points": {"sizes_of_spin_moments_μB": {"Co": 2.55}}, "list_of_orders": [{"order": "the ground state's order (spins opposed in 1/3 of the Co–Co pairs at 5.53 Å)", "energy_meV_per_magnetic_atom": -6.3}, {"order": "spins opposed in all of the Co–Co pairs at 5.53 Å", "energy_meV_per_magnetic_atom": -5.2}, {"order": "parallel spins", "energy_meV_per_magnetic_atom": 0}, {"order": "spins opposed in 2/3 of the Co–Co pairs at 5.53 Å", "energy_meV_per_magnetic_atom": 0.2}]}, "structure": {"cell": {"a": 5.705, "c": 13.333}, "sites": [["La", "6c", 0, 0, 0.2511], ["Co", "3a", 0, 0, 0], ["Pt", "3b", 0, 0, 0.5], ["O", "18f", 0.0037, 0.4188, 0.2492]], "relaxed_in": "r²SCAN+U (U = 2.3 eV on Co)", "starting_structure": "a calculated one from the Alexandria database"}, "ground_state": {"method": "r²SCAN+U", "program": "dft", "energy_above_hull_meV_per_atom": 11}, "notes_on_the_results": {"notes": ["By their coarse meshes of k-points, the list's energies can be several meV off.", "The crystal lies 11 meV per atom above another structure of this formula, one from our own calculations in space group P2_1/c.", "Spins are opposed in 1/3 of the Co–Co pairs at 5.53 Å and in 2/3 at 5.70 Å. The spins form alternating (101) layers, 4.6 Å apart.", "This is the lowest state found from five collinear starts. The list's distances and energies, per Co, are from rougher runs with fewer k-points, on the structure relaxed from parallel spins. With the full k-points, and relaxed only where that promised a gain, this state lies 6.1 meV per Co below parallel spins. Relaxing this order promised next to no gain, so its structure is the one to which the parallel start relaxed. The list leaves out the state without moments, which lies at +1935.", "The electrons with a U may settle in several states, and this is the lowest that a search found in this cell."]}}